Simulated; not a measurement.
{"formula": "LaMnAl4", "space_group": "Cmcm", "property": "electric field gradients and quadrupole couplings", "method": {"name": "r²SCAN", "program": "dft", "known_error": "In our tests on 74 crystals, none a known magnet or with a U, 83 quadrupole couplings lay typically 10% from the measured ones, but small ones can be far off, and in four salts with nearly degenerate d orbitals Fe's Mössbauer splittings were mostly 1.6 to 3 times too large."}, "notes": ["The gradients are for atoms at rest. Vzz is the tensor's principal value of largest size. A coupling is the size of eQVzz/h, for the isotope's tabulated quadrupole moment Q (Stone, IAEA, INDC(NDS)-0833, 2021). A site's number counts its element's sites in the structure's order.", "The gradients are those of the magnetic state, whose order, uneven filling of the orbitals or slight distortion can give a site a gradient or an asymmetry that the structure's symmetry forbids. Where it makes a site's atoms differ, the largest is given. An NQR line leaves out the hyperfine field of that order, which would split it.", "The remaining notes are on the crystal's structure and ground state.", "r²SCAN can give a metal moments that are too large, or that the real one lacks, and can choose the wrong order."], "caution": "Some of these results are doubtful; see the notes after them.", "structure": {"cell": {"a": 4.249, "b": 16.333, "c": 6.747}, "sites": [["La", "4c", 0, 0.3852, 0.25], ["Mn", "4c", 0, 0.7305, 0.25], ["Al", "4a", 0, 0, 0], ["Al", "4c", 0, 0.5788, 0.25], ["Al", "8f", 0, 0.1801, 0.0577]], "relaxed_in": "r²SCAN", "starting_structure": "a guess, made by putting other elements into a known structure and scaling its cell"}, "values": {"sites": {"La": {"Vzz_1e21_V_per_m2": -6.39, "asymmetry": 0.58, "isotope": "139La", "quadrupole_coupling_size_MHz": 31.8, "highest_NQR_line_MHz": 6.58}, "Mn": {"Vzz_1e21_V_per_m2": -3.1, "asymmetry": 0.03, "isotope": "55Mn", "quadrupole_coupling_size_MHz": 24.8, "highest_NQR_line_MHz": 7.42}, "Al1": {"Vzz_1e21_V_per_m2": 1.51, "asymmetry": 0.89, "Vzz_axis": "at 65° to its shortest bond (to Al)", "isotope": "27Al", "quadrupole_coupling_size_MHz": 5.35, "highest_NQR_line_MHz": 1.44}, "Al2": {"Vzz_1e21_V_per_m2": -2.71, "asymmetry": 0.44, "Vzz_axis": "along b (towards a neighbouring Mn)", "isotope": "27Al", "quadrupole_coupling_size_MHz": 9.62, "highest_NQR_line_MHz": 2.79}, "Al3": {"Vzz_1e21_V_per_m2": 2.06, "asymmetry": 0.93, "Vzz_axis": "at 48° to its shortest bond (to Mn)", "isotope": "27Al", "quadrupole_coupling_size_MHz": 7.31, "highest_NQR_line_MHz": 1.95}}}, "ground_state": {"method": "r²SCAN", "program": "dft", "energy_above_hull_meV_per_atom": 104, "magnetic_order": "antiferromagnetic"}, "notes_on_the_results": {"notes": ["By Löwdin's projections, Al1's p orbital along the axis of Vzz holds 0.62 electrons, and the two across it 0.70 each on average; Al2's p orbital along the axis of Vzz holds 0.81 electrons, and the two across it 0.66 each on average; Al3's p orbital along the axis of Vzz holds 0.71 electrons, and the two across it 0.81 each on average. These counts move charge from anions to cations, so they compare only between sites with like neighbours, and to about 0.03 electron. In our tests an imbalance of under 0.2 electron followed the gradient poorly.", "At La and Mn, a coarser mesh of k-points may change the gradient by up to a quarter, or by 0.04 × 10²¹ V/m² where it is small.", "Where the asymmetry is near 1, Vzz's sign and axis say little.", "The remaining notes are on the crystal's structure and ground state.", "Another structure of this formula, one built by analogy with a form of LaCoAl₄, in space group Pmma, lies 40 meV per atom below the crystal."]}, "run_times": {"this_property": ["r²SCAN single point with electric field gradients, 2 runs (24 atoms, spin-polarised): 23 s (420 k-points) and 45 s (192 k-points) on 16 vCPUs.", "r²SCAN single point (24 atoms, 192 k-points, spin-polarised): 55 s on 16 vCPUs (Intel Xeon).", "Together these used 33 vCPU-minutes."]}}